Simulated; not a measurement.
{"step": "Ge–H → bare Ge + H on a nearby anion", "site": "a dangling bond on Ge, backed by two Ge and one O", "place": "0.4 Å into the Ge from interface 2, the lower (001) face of Ge under HfO₂", "stack": "HfO₂ on Ge(001)", "series": ["the step X–H → bare X + H on a nearby anion (X is the site's own atom), at the dangling bonds in a stack of HfO₂ on Ge(001)"], "model": "The clean cell has 215 atoms and is 11.4 × 11.4 Å in the plane. It repeats 15 Å of Ge and 13 Å of amorphous HfO₂, with no vacuum. The cell is a periodic stack of 15 Å of Ge(001), at its own r²SCAN lattice in the plane, and 13 Å of amorphous HfO₂, of about 10.0 g/cm³. The channel's two faces have 24 Ge–O and 4 Ge–H bonds, and 2 Ge–Ge between their own atoms. The film has just enough oxygen to close every shell. The learned potentials NEP89 and PET-MAD melted the film and cooled it over about 160 ps, with restraints that kept the faces' chosen bonds, the layers and a small dipole, and kept it from crystallising. It was chosen from several such quenches for a clean gap and a weak field in the channel, in r²SCAN. r²SCAN made and undid 12 defects in it, to let it settle, and relaxed its atoms and its period. A real interface has many local structures, and this is only one model.", "method": "Plane-wave PAW DFT in our DFT code, with waves that fade out about a cutoff of 510 eV and end at 561, the one k-point (¼, ¼, ¼) and 0.01 eV of Gaussian smearing. A model of springs sketched routes for this step, with its possible partners and the sides from which they meet. A learned potential followed those, and proposed 4 routes. The meta-GGA r²SCAN took a single point at each one's top, and relaxed the ends of the lowest 3, with all atoms free in a fixed lattice. It ran a climbing-image nudged elastic band of five inner images on 2 of them, and the one with about the lowest top is given, with a preference for the named bonds and for low ends. The screened hybrid HSE06 then relaxed that route's ends and band again. The values in the double range-separated hybrid HISS are single points on HSE06's structures. The values in the GGA RPBE are single points on r²SCAN's structures. The periodic images of each stage's fitted dipole are removed by this study's own model of layered dielectrics. Every functional's start, top and end were solved with a search for lower electronic states. This is one step at one site of one model, and another mechanism can be lower. The energies have no vibrations, tunnelling or temperature.", "known_errors": "Against 10 measured activation energies of H₂'s reaction with dangling bonds and of the H's loss, with zero-point terms, HSE06 was 0.35 eV off on average (16% of their size). That missed our marks, but beat predicting no change between like cases. The others' mean misses were: HISS 0.36 eV (17%), r²SCAN 0.39 eV (18%). At the Si and Ge of a channel, its barriers counted from H₂ in the gas were on average 0.33 eV too low (21%), and its energies to free an H atom 0.48 eV too high (18%). Some of the measured barriers count from H₂ dissolved in the oxide, which could move that first error by 0.1 eV (6%) either way. Those are all in Si, SiGe, SiC or SiO₂, and no other material's, passivant's or step's energy was checked. In 162 cases drawn at random, a wider search from another seed found a top over 0.1 eV lower in r²SCAN for 11, by up to 1.05 eV (65% of its barrier). In 124 cases, VASP's r²SCAN barrier on the same structures differed by 0.01 eV on average (0.9%).", "conventions": "The reaction energy is the end's less the start's. Each is this route's own local minimum, with the reactants or the products side by side, and their lowest form can lie well under it. Atoms keep their numbers in the clean stack, but for added ones and the site's own H, which follow those, and z runs across the layers. Each near atom is given in one periodic image, so a bond may cross the cell's edge. An IAO charge is an atom's charge in our DFT code's intrinsic atomic orbitals.", "bonds_in_HSE06": {"broken": ["Ge3–H216"], "formed": ["O168–H216"]}, "barrier_eV": {"HSE06": 0.22, "HISS": 0.32, "r²SCAN": 0.19, "RPBE": 0.05}, "reverse_barrier_eV": {"HSE06": 1.1, "HISS": 1.14, "r²SCAN": 0.99, "RPBE": 1.02}, "reaction_energy_eV": {"HSE06": -0.88, "HISS": -0.81, "r²SCAN": -0.8, "RPBE": -0.96}, "agreement_of_the_functionals": {"spread_of_the_barrier": "0.27 eV, or 123% of HSE06's barrier", "all_give_the_reaction_energy_one_sign": true}, "paths": {"HSE06": {"distance_along_it_angstrom": [0.0, 0.47, 1.01, 1.4, 1.73, 2.11, 2.45], "uncorrected_energy_eV": [0.0, 0.02, 0.22, -0.41, -0.71, -0.8, -0.81], "lengths_angstrom": {"Ge3–H216": [1.52, 1.53, 1.68, 1.99, 2.2, 2.35, 2.38], "O168–H216": [2.29, 2.13, 1.53, 1.05, 0.99, 0.98, 0.98]}}, "r²SCAN": {"distance_along_it_angstrom": [0.0, 0.41, 0.86, 1.2, 1.53, 1.88, 2.2], "uncorrected_energy_eV": [0.0, 0.04, 0.2, -0.27, -0.63, -0.72, -0.73], "lengths_angstrom": {"Ge3–H216": [1.52, 1.53, 1.67, 1.93, 2.18, 2.33, 2.38], "O168–H216": [2.29, 2.06, 1.55, 1.12, 1.0, 0.98, 0.98]}}}, "hydrogen's_vibrations_in_r²SCAN": {"moving_atoms_with_all_others_held": ["H216"], "harmonic_modes_per_cm": {"start": [538, 703, 2135], "top": ["303i", 935, 1025], "end": [495, 927, 3308]}, "zero_point_energy_to_add_eV": {"barrier": {"H": -0.088, "D": -0.062}, "reverse_barrier": {"H": -0.172, "D": -0.121}, "reaction_energy": {"H": 0.084, "D": 0.059}}}, "rates": {"about": "Estimates as (kT/h) exp(−barrier/kT), with any zero-point term above, and with no entropy or tunnelling. They are for atoms that already lie as at that end, so the supply of a reactant isn't in them. A barrier under 0.15 eV has none, nor has a path with no top between its ends, or an end that is held or that lies over a dip. The isotope ratio is from the harmonic partition functions of the modes above. An error of 0.1 eV is a factor of 18 at 125 °C, and of 6 at 400 °C.", "forward at 125 °C": {"log10_per_second": {"HISS": 10.0}, "rate_over_that_with_D_for_every_moving_H": 2.4}, "forward at 400 °C": {"log10_per_second": {"HISS": 11.4}, "rate_over_that_with_D_for_every_moving_H": 1.8}, "reverse at 125 °C": {"log10_per_second": {"HSE06": 1.2, "HISS": 0.7, "r²SCAN": 2.6, "RPBE": 2.2}, "spread_in_decades": 1.9, "rate_over_that_with_D_for_every_moving_H": 4.8}, "reverse at 400 °C": {"log10_per_second": {"HSE06": 6.2, "HISS": 5.9, "r²SCAN": 7.0, "RPBE": 6.8}, "spread_in_decades": 1.1, "rate_over_that_with_D_for_every_moving_H": 2.6}}, "electrons_in_HSE06": {"gap of Ge, eV": 0.67, "start": {"iao_charges": {"H216": 0.01, "Ge3": 0.54, "O168": -0.79}}, "top": {"iao_charges": {"H216": 0.12, "Ge3": 0.44, "O168": -0.8}}, "end": {"iao_charges": {"H216": 0.35, "Ge3": 0.27, "O168": -0.79}}}, "ends_in_HSE06": {"start": [{"atom": "H216", "bonds_angstrom": {"Ge3": 1.52}}, {"atom": "Ge3", "bonds_angstrom": {"H216": 1.52, "O100": 1.879, "Ge11": 2.462, "Ge16": 2.499}, "bond_angles_degrees": [98.7, 105.6, 108.8, 110.6, 113.5, 118.7]}, {"atom": "O168", "bonds_angstrom": {"Hf149": 1.954, "Hf182": 2.012}, "bond_angles_degrees": [152.4]}], "end": [{"atom": "H216", "bonds_angstrom": {"O168": 0.975}}, {"atom": "Ge3", "bonds_angstrom": {"O100": 1.972, "Ge11": 2.548, "Ge16": 2.571}, "bond_angles_degrees": [95.7, 97.9, 106.3]}, {"atom": "O168", "bonds_angstrom": {"H216": 0.975, "Hf149": 2.096, "Hf182": 2.264}, "bond_angles_degrees": [105.5, 107.8, 146.2]}]}, "near_atoms_in_HSE06_angstrom": {"start": {"H216": [-0.56, 0.01, 0.13], "O168": [1.32, -0.49, -1.08], "Ge3": [-1.24, 0.37, 1.44], "Hf149": [0.58, -2.29, -1.33], "O209": [-1.23, -2.27, -0.62], "O100": [-2.36, 1.75, 0.82], "Hf182": [2.81, 0.85, -1.21], "O114": [-1.88, 1.05, -2.34], "O104": [2.52, 1.93, 0.47], "Ge11": [0.35, 1.45, 2.97], "O106": [1.71, -3.06, 0.16], "O161": [1.57, 1.85, -2.47], "O213": [-0.56, 3.19, -1.64], "Hf185": [-2.49, 2.61, -1.18], "Ge2": [1.75, 2.94, 1.63], "Ge16": [-2.47, -1.41, 2.69], "Hf147": [-0.26, 1.86, -3.33], "O215": [-0.23, -2.29, -3.25], "O109": [4.37, -0.21, -0.11], "O138": [3.74, -0.52, -2.44], "Ge6": [-3.56, 2.9, 1.68], "Ge24": [-3.82, -0.03, 4.26]}, "top, those over 0.1 Å from the start": {"H216": [0.0, 0.0, 0.0], "O168": [1.14, -0.4, -0.93], "Ge3": [-1.05, 0.29, 1.27], "O100": [-2.26, 1.68, 0.77], "Ge16": [-2.39, -1.4, 2.62], "O138": [3.63, -0.55, -2.43], "Ge6": [-3.46, 2.8, 1.68]}, "end, those over 0.1 Å from the start": {"H216": [0.54, 0.03, -0.55], "O168": [1.25, -0.42, -1.05], "Ge3": [-1.16, 0.26, 1.09], "Hf182": [2.99, 1.02, -1.23], "Ge11": [0.25, 1.34, 2.92], "O106": [1.75, -2.96, 0.17]}}, "other_routes_in_r²SCAN": ["Its top lies 0.16 eV over the given one's."], "run_times": ["r²SCAN relaxation in our DFT code (215 atoms): 202 s on 16 vCPUs (AMD EPYC).", "r²SCAN single point with a search for lower states in our DFT code, 4 runs (215 atoms): 225 to 668 s each on 32 vCPUs (AMD EPYC, Intel Xeon).", "sketches of the reaction's routes from a model of springs: 4 s on 2 vCPUs (AMD EPYC).", "searches for saddles and their ends with a learned potential, and not DFT (215 atoms): 52 s on one shared H100.", "r²SCAN single point in our DFT code, 4 runs (215 atoms): 65 to 134 s each on 16 vCPUs (AMD EPYC, Intel Xeon).", "r²SCAN relaxation of a reaction's end in our DFT code, 6 runs (215 atoms): 178 to 483 s each on 16 vCPUs (AMD EPYC, Intel Xeon, Intel Xeon Platinum 8375C).", "r²SCAN elastic band in our DFT code, 2 runs (215 atoms): 699 to 1,328 s each on 32 vCPUs (AMD EPYC, Intel Xeon).", "HSE06 relaxation in our DFT code (215 atoms): 27 s on one H200.", "HSE06 single point with a search for lower states in our DFT code (215 atoms): 64 s on one H200.", "HSE06 relaxation of a reaction's end in our DFT code (215 atoms): 316 s on 32 vCPUs (AMD EPYC).", "HSE06 relaxation of a reaction's end in our DFT code (215 atoms): 22 s on one H100.", "HSE06 elastic band in our DFT code (215 atoms): 117 s on one H100.", "HSE06 single point with a search for lower states in our DFT code, 3 runs (215 atoms): 68 s each on one H100.", "HISS single point with a search for lower states in our DFT code, 3 runs (215 atoms): 85 s each on one H100.", "HISS single point with a search for lower states in our DFT code (215 atoms): 97 s on one H200.", "RPBE single point with a search for lower states in our DFT code, 4 runs (215 atoms): 104 to 189 s each on 32 vCPUs (AMD EPYC, Intel Xeon).", "r²SCAN displacements of hydrogen in our DFT code, 3 runs (215 atoms): 300 to 635 s each on 16 vCPUs (AMD EPYC, Intel Xeon)."]}